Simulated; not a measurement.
{"formula": "KCuPuSe2S", "space_group": "P2_1/m", "property": "altermagnetism and spin splitting", "method": {"name": "r²SCAN+rVV10", "program": "dft", "known_error": "Its classing of a given order agreed with a second analysis for all 137 antiferromagnets in our tests, so it is as sure as the calculated order and structure."}, "notes": ["The values leave out spin–orbit coupling.", "The remaining notes are on the crystal's structure and ground state.", "A partly filled 5f shell has several states in r²SCAN, and a calculation can end in one that is up to 0.1 eV per atom above the lowest, with another gap and another ranking of the magnetic orders.", "The moments on plutonium are the spins alone, without the orbital moment, which opposes the spin and is usually as large or larger. The real moments on plutonium, and their order, may be quite different, or they may vanish. With five 5f electrons plutonium's real moment is about 1 μB at most, and with six it is zero, so a larger spin here doesn't mean a larger real moment.", "r²SCAN puts the filled 5f levels of plutonium too high and the empty ones too low, which can close a gap.", "r²SCAN+rVV10 can give a metal moments that are too large, or that the real one lacks, and can choose the wrong order."], "caution": "The crystal's structure or ground state is in some doubt; see the notes after the results.", "values": {"is_altermagnet": false, "largest_spin_moment_within_a_sphere_μB": 4.27}, "structure": {"cell": {"a": 8.634, "b": 4.051, "c": 9.316, "beta": 106.87}, "sites": [["K", "2e", 0.2147, 0.25, 0.2454], ["Cu", "2e", 0.0781, 0.25, 0.5897], ["Pu", "2e", 0.6746, 0.25, 0.1554], ["Se", "2e", 0.105, 0.25, 0.8591], ["Se", "2e", 0.7848, 0.25, 0.4685], ["S", "2e", 0.5405, 0.25, 0.8499]], "relaxed_in": "r²SCAN+rVV10", "starting_structure": "a calculated one from the Open Quantum Materials Database"}, "ground_state": {"method": "r²SCAN+rVV10", "program": "dft", "energy_above_hull_meV_per_atom": 45, "magnetic_order": "antiferromagnetic", "kind_of_order_is_decided_in_this_method": false}, "notes_on_the_results": {"notes": ["In the calculated order, spins are parallel out to 7.02 Å, and opposed in all of the Pu–Pu pairs at 7.32 Å and in none at 7.48 Å. The real crystal's pattern can be another.", "It isn't an altermagnet, since a translation takes one spin's atoms to the other's, which makes the two spins' bands the same at every k-point. None of the orders that were searched is one.", "The remaining notes are on the crystal's structure and ground state.", "The magnetic order is undecided, since the lowest states are too close to rank with confidence."]}}